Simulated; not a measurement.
{"reaction": "[Ca(C₂H₅O₇P₂)(H₂O)₆]⁻ ⇌ [Ca(C₂H₄O₇P₂)(H₂O)₅]²⁻ + H₂O + H⁺", "what": "Loss of a proton from Ca(II) with 1 × 1-hydroxyethane-1,1-diphosphonate, at a net charge of −1", "ligand": {"name": "1-hydroxyethane-1,1-diphosphonate", "as_a_neutral_molecule": "C₂H₈O₇P₂", "SMILES_without_its_movable_protons,_and_with_its_donors_numbered": "[O-:1]P([O-:2])(=[O:3])C(C)([O-:7])P([O-:4])([O-:5])=[O:6]"}, "about": "An equilibrium in water at 25 °C and infinite dilution, of the sort that decides what wet etches, cleans and polishes dissolve and keep in solution. A complex here has one central atom, and is given in its lowest form found, with whatever number of bound waters that has. Ions and ligands are crossed to fill series, so many of these species would really precipitate, polymerise or react further, or form too slowly to be seen, and none of that is considered.", "series": ["Loss of a proton from M(II) with 1 × 1-hydroxyethane-1,1-diphosphonate, at a net charge of −1", "Loss of a proton from Ca(II) with 1 × L, at a net charge of −1", "Loss of a proton from Ca(II) with n × 1-hydroxyethane-1,1-diphosphonate, at a net charge of +1 − 2n", "Loss of a proton from Ca(II) with 1 × 1-hydroxyethane-1,1-diphosphonate, at a net charge of q"], "method": {"solvent": "There are two models of the water, both inside a continuum. The fuller one gives each solute 12 explicit outer waters, beyond any that are bound to its centre. The other has no outer waters. The continuum has no hydrogen bonds, and hydrates small or highly charged ions too weakly, so without outer waters a reaction that neutralises charge is often too favourable by many powers of ten.", "structures": "The learned potential OrbMol-v2, with a cheap continuum and corrections from DFT, searched the number of bound waters, the donors, the protons' places, the shape and the conformation. The lowest forms were then relaxed in B3LYP-D4 by PySCF, in C-PCM water with SMD's radii, with def2-SVP on H to F, def2-TZVP on heavier atoms (less the main groups' f functions), and diffuse functions on N, chalcogens and halogens. They were ranked by their free energy in ωB97M-V, the main method, less 8 kJ/mol for each bound water, which is our estimate of its gain from outer waters. The lowest was given outer waters, as were any close second and any likely form with one or two more bound waters, which may last only among outer ones. The lowest of those was then taken, by that method and the potential's vibrations, or by DFT's own where those were in doubt. It's used in every method. The model with no outer waters uses the form from which that cluster was begun, which needn't be its own lowest. Except under its clusters, a species is described below as it is with no outer waters.", "outer_waters": "The learned potential searched about 250 arrangements of the outer waters on that form, and B3LYP-D4 relaxed the whole of the likeliest cluster in which the solute keeps its protons and ligands. Its vibrations are from one-sided differences of DFT's forces, less the potential's estimate of their anharmonic error. A solute X has the chemical potential of X(H₂O)₁₂, less that of (H₂O)₁₂ at a twelfth of the liquid's concentration. One minimum so stands for the liquid's many arrangements. Bound waters may come off as it relaxes, which leaves more than 12 outer ones, and those further ones are subtracted at water's own chemical potential. The solute's conformation isn't searched again among the waters, so it may keep an inner hydrogen bond that they would really open. A free ligand, or an ion with only water's ligands, usually has the mean of two or three independent searches. Any CCSD(T) value with outer waters is ωB97M-V's, plus what CCSD(T) changes in the reaction without them, in which each proton is for this counted as H₃O⁺ less H₂O. There is none if a species has another form among the waters.", "free_energies": "All methods share the terms for nuclear motion: a rigid rotor with B3LYP-D4's unscaled harmonic vibrations, from differences of its forces, with Grimme's free-rotor entropy for modes under about 100 cm⁻¹. Small imaginary wavenumbers, which waters' nearly free turns often give, count as real. The terms include the spin's multiplicity and the symmetry number, which for a complex and its clusters is that of its donors on the nearest ideal polyhedron, halved if it's chiral and its ligand isn't. A linear complex has the whole molecule's, if that is larger. Other forms, conformers and orbital degeneracy aren't counted. Solutes are at 1 mol/L, and water is the pure liquid.", "energies": "Final energies are single points by PySCF, in the def2-TZVPD basis with density fitting, in SMD's continuum of water at 25 °C, with SMD18's radii for Br and I and at least 2 Å for each metal. Elements past Kr have def2's scalar-relativistic core potentials, and there is no other relativity, no spin–orbit coupling and no counterpoise correction. The second continuum is C-PCM, with 1.2 times the van der Waals radii (1.32 Å for H, and at least 2.4 Å for metals) and no surface tensions. The values in a vacuum are on the same structures. There most ions with two or more negative charges don't bind their last electrons, which only the basis holds in.", "water": "With outer waters, a water molecule's chemical potential is the step from (H₂O)₁₂ to (H₂O)₁₃, by the means of about 16 searches of each. Without them, it's that of one molecule in the continuum, at 55.34 mol/L.", "protons": "With outer waters, the proton's chemical potential is calculated, as the step from (H₂O)₁₂ to H⁺(H₂O)₁₂. Without them it isn't calculated: its hydration free energy is −1112.5 kJ/mol, which Tissandier and colleagues derived from measurements (as given by Kelly, Cramer and Truhlar, J. Phys. Chem. B 111, 408).", "properties": "Charges, spins and Wiberg's bond orders are of ωB97M-V's orbitals in SMD, in intrinsic atomic orbitals that are built on the free atoms' Hartree–Fock orbitals. The frontier levels are that calculation's too, where the lowest empty one is often a diffuse state, and the dipole is about the centre of mass.", "tests": "Of 464 species that were searched again with twice the starts, 13 came out over 14 kJ/mol lower with outer waters, which is 2.5 powers of ten in a constant, and 13 as much higher. The largest fall was 25 kJ/mol. Of 925 searches of outer waters on ions that had several, 1 ended over 25 kJ/mol above their middle one, or the lower of two. Such a stray is left out, but wouldn't be noticed in a complex with a ligand, which nearly always has only one. In 189 reactions with no outer waters, ωB97M-V/def2-QZVPPD was 2.9 kJ/mol from the main method on average (4.2% of their free energies' mean size). In 189 reactions with no outer waters, ωB97M-V by Psi4 was 0.9 kJ/mol from the main method on average (1.3% of their free energies' mean size).", "runs": "The runs below include those on rival forms, whose warnings needn't apply to the forms that are used."}, "results": [{"model": "with 12 outer waters", "equation": "[Ca(C₂H₅O₇P₂)(H₂O)₆]⁻ ⇌ [Ca(C₂H₄O₇P₂)(H₂O)₅]²⁻ + H₂O + H⁺", "known_error": "Against 183 pKa values of complexes and oxoacids that were measured, or follow from measured constants, ωB97M-V's values with 12 outer waters were 1.6 powers of ten off on average (26% of their mean size), with a mean error of −0.3. The other methods' average misses were: PBE0-D3(BJ) 2.2, r²SCAN-D4 2.6, CCSD(T) 2.1 (on 81). Between like-charged cases that differ only in the ion or the ligand, the 1548 changes were off by 55% of their measured mean size, and 90% of the 1221 of a power of ten or more had the right sign. Within one oxidation state, the 563 changes were off by 80% of their measured mean size, and 85% of the 362 of a power of ten or more had the right sign. The check of ωB97M-V, whose marks were 2 powers of ten, 50% and 85%, was missed. For the 29 with this case's charges, the mean error was +0.0, with a standard deviation of 1.6. For the 6 with this ion, the mean error was −1.4, with a standard deviation of 2.6. For the 4 with this ligand, the mean error was +0.4.", "scatter": "Independent searches of one solute's outer waters scatter by about 6 kJ/mol, which here is a standard deviation of about 1.4 in the value.", "pKa": {"ωB97M-V": 9.4, "PBE0-D3(BJ)": 8.2, "r²SCAN-D4": 8.5}, "agreement": "The 3 methods agree in sign, and span 1.2, or 13% of ωB97M-V's value. They share the structures and the model of the water, whose errors aren't in that spread."}, {"model": "with no outer waters", "equation": "[Ca(C₂H₅O₇P₂)(H₂O)₆]⁻ ⇌ [Ca(C₂H₄O₇P₂)(H₂O)₅]²⁻ + H₂O + H⁺", "known_error": "Against 184 pKa values of complexes and oxoacids that were measured, or follow from measured constants, ωB97M-V's values with no outer waters were 3.7 powers of ten off on average (61% of their mean size), with a mean error of −1.6. The other methods' average misses were: PBE0-D3(BJ) 3.7, r²SCAN-D4 3.6, LC-ωPBE-D3(BJ) 3.8, CCSD(T) 4.3 (on 98). Between like-charged cases that differ only in the ion or the ligand, the 1583 changes were off by 91% of their measured mean size, and 87% of the 1256 of a power of ten or more had the right sign. Within one oxidation state, the 564 changes were off by 118% of their measured mean size, and 85% of the 363 of a power of ten or more had the right sign. The check of ωB97M-V, whose marks were 2 powers of ten, 50% and 85%, was missed. For the 29 with this case's charges, the mean error was +2.8, with a standard deviation of 2.9. For the 6 with this ion, the mean error was −0.5, with a standard deviation of 2.7. For the 4 with this ligand, the mean error was +0.4.", "pKa": {"ωB97M-V": 9.2, "PBE0-D3(BJ)": 11.7, "r²SCAN-D4": 10.7, "LC-ωPBE-D3(BJ)": 11.2}, "agreement": "The 4 methods agree in sign, and span 2.5, or 27% of ωB97M-V's value. They share the structures and the model of the water, whose errors aren't in that spread.", "in_another_continuum": {"ωB97M-V in C-PCM": 11.9}}], "free_energy's_parts_kJ_per_mol": {"ωB97M-V energy in a vacuum": 1721.5, "ωB97M-V SMD solvation": -490.8, "the protons' cited hydration": -1112.5, "B3LYP-D4 nuclear motion, with spin and symmetry": -65.3, "total with no outer waters": 52.8, "ωB97M-V change to the model with outer waters": 0.8, "total with 12 outer waters": 53.6}, "species": [{"species": "[Ca(C₂H₅O₇P₂)(H₂O)₆]⁻", "spin": "singlet", "coordination_number": 7, "shape": "distorted capped trigonal prismatic", "opposite_each_other": ["H₂O and phosphoryl O of C₂H₅O₇P₂"], "bonds_to_the_centre": [{"donor": "phosphoryl O of C₂H₅O₇P₂", "B3LYP-D4_lengths_Å": [2.274], "ωB97M-V_bond_orders": [0.09]}, {"donor": "H₂O", "B3LYP-D4_lengths_Å": [2.439, 2.443, 2.449, 2.45, 2.471, 2.474], "ωB97M-V_bond_orders": [0.06, 0.06, 0.06, 0.06, 0.05, 0.05]}], "ωB97M-V_charges_e": {"Ca": 1.75, "C₂H₅O₇P₂": -2.63, "H₂O, on average": -0.02}, "the_ligands'_movable_protons_are_on": {"phosphoryl O": 1, "alcohol O": 1}, "most_positive_proton": {"on": "O", "ωB97M-V_charge_e": 0.426, "B3LYP-D4_bond_length_Å": 0.97}, "ωB97M-V_levels_eV": {"highest filled": -9.357, "lowest empty": 0.541}, "ωB97M-V_dipole_D": 25.85, "ωB97M-V_SMD_solvation_energy_kJ_per_mol": -563.2, "B3LYP-D4_zero_point_energy_kJ_per_mol": 629.2, "symmetry_number": 0.5, "searched": {"relaxations by the learned potential": 308, "constitutions ranked by DFT": 32, "forms that DFT began to relax": 9}, "other_forms": [{"form": "[Ca(C₂H₅O₇P₂)(H₂O)₄]⁻", "spin": "singlet", "shape": "octahedral", "donors": {"phosphoryl O of C₂H₅O₇P₂": 2, "H₂O": 4}, "the_ligands'_movable_protons_are_on": {"phosphoryl O": 1, "alcohol O": 1}, "free_energy_above_it_with_no_outer_waters_kJ_per_mol": {"ωB97M-V": -21.8, "PBE0-D3(BJ)": -23.1, "r²SCAN-D4": -15.0, "LC-ωPBE-D3(BJ)": -30.7}}, {"form": "[Ca(C₂H₅O₇P₂)(H₂O)₅]⁻", "spin": "singlet", "shape": "pentagonal bipyramidal", "donors": {"phosphoryl O of C₂H₅O₇P₂": 2, "H₂O": 5}, "the_ligands'_movable_protons_are_on": {"alcohol O": 1, "phosphoryl O": 1}, "free_energy_above_it_with_no_outer_waters_kJ_per_mol": {"ωB97M-V": -4.5, "PBE0-D3(BJ)": -3.7, "r²SCAN-D4": -2.0, "LC-ωPBE-D3(BJ)": -6.5}}], "B3LYP-D4_harmonic_wavenumbers_cm⁻¹": "9i 26 43 48 53 63 79 84 92 104 109 116 126 130 144 146 153 165 171 185 191 195 197 205 218 222 231 240 248 261 266 268 273 282 288 291 303 322 326 327 350 362 380 389 399 406 431 448 467 474 511 519 524 534 550 556 631 777 799 816 858 910 937 963 991 1044 1052 1068 1076 1098 1143 1164 1319 1374 1436 1443 1567 1571 1580 1598 1611 1621 2945 3036 3117 3140 3160 3175 3607 3762 3766 3768 3774 3820 3820 3823 3843 3846 3854", "B3LYP-D4_atoms_Å": "Ca 0.000 0.000 0.000; O -1.567 2.577 -2.552; P -0.285 3.354 -2.695; O 0.990 2.598 -2.970; O -0.550 4.360 -3.949; C -0.086 4.473 -1.247; C -1.198 5.530 -1.219; O 1.194 5.126 -1.399; P -0.034 3.544 0.386; O 0.627 2.181 0.140; O -1.473 3.384 0.882; O 0.825 4.468 1.245; H -2.195 5.068 -1.243; H -1.102 6.202 -2.084; H -1.121 6.135 -0.302; O 1.477 0.200 -1.945; O -2.101 0.853 0.982; O 0.209 -0.139 2.461; O -1.530 0.007 -1.913; O -1.029 -2.206 0.146; O 1.952 -1.398 0.452; H 0.250 4.824 -4.248; H 1.509 5.281 -0.487; H 1.303 1.089 -2.366; H 1.406 -0.444 -2.664; H -2.894 0.712 0.446; H -1.938 1.850 0.960; H 1.040 0.111 2.895; H -0.476 0.372 2.920; H -2.445 -0.259 -1.743; H -1.585 0.961 -2.207; H -1.982 -2.330 0.011; H -0.789 -2.836 0.843; H 2.797 -1.247 0.000; H 2.183 -1.759 1.321", "forms_compared_with_outer_waters": {"about": "Each is from its own search, and as DFT left it. Their free energies are by ωB97M-V and the learned potential's vibrations, and are unsure by about 10 kJ/mol. ", "forms": [{"form": "[Ca(C₂H₅O₇P₂)(H₂O)₆]⁻", "spin": "singlet", "shape": "pentagonal bipyramidal", "donors": {"phosphoryl O of C₂H₅O₇P₂": 1, "H₂O": 6}, "the_ligands'_movable_protons_are_on": {"phosphoryl O": 1, "alcohol O": 1}, "free_energy_kJ_per_mol": 0}, {"form": "[Ca(C₂H₅O₇P₂)(H₂O)₇]⁻", "spin": "singlet", "shape": "square antiprismatic", "donors": {"phosphoryl O of C₂H₅O₇P₂": 1, "H₂O": 7}, "the_ligands'_movable_protons_are_on": {"phosphoryl O": 1, "alcohol O": 1}, "free_energy_kJ_per_mol": 4}, {"form": "[Ca(C₂H₅O₇P₂)(H₂O)₄]⁻", "spin": "singlet", "shape": "octahedral", "donors": {"phosphoryl O of C₂H₅O₇P₂": 2, "H₂O": 4}, "the_ligands'_movable_protons_are_on": {"phosphoryl O": 1, "alcohol O": 1}, "free_energy_kJ_per_mol": 5}]}, "its_clusters_with_outer_waters": [{"hydrogen_bonds_given_to_the_outer_waters": 10, "hydrogen_bonds_taken_from_them": 9, "ωB97M-V_charge_on_them_e": -0.08, "B3LYP-D4_bonds_to_the_centre_Å": {"phosphoryl O of C₂H₅O₇P₂": [2.285], "H₂O": [2.422, 2.468, 2.488, 2.503, 2.504, 2.506]}, "ωB97M-V_chemical_potential_less_that_with_no_outer_waters_kJ_per_mol": -46.3}], "the_first_cluster's_B3LYP-D4_atoms_Å": "Ca 0.000 0.000 0.000; O -1.452 2.713 -2.958; P -0.060 3.287 -3.052; O 1.055 2.274 -3.212; O -0.047 4.275 -4.313; C 0.267 4.400 -1.611; C -0.679 5.608 -1.631; O 1.627 4.852 -1.770; P 0.181 3.538 0.045; O 0.793 2.139 -0.117; O -1.272 3.489 0.509; O 1.067 4.426 0.929; H -1.732 5.303 -1.649; H -0.475 6.222 -2.520; H -0.514 6.230 -0.738; O 1.149 -0.226 -2.216; O -2.009 1.017 1.091; O 0.270 -0.332 2.468; O -1.651 0.242 -1.818; O -0.826 -2.275 -0.087; O 2.249 -0.913 0.546; H 0.866 4.589 -4.592; H 1.938 5.100 -0.880; H 1.052 0.666 -2.644; H 2.116 -0.368 -2.163; H -2.851 0.870 0.606; H -1.789 1.981 0.928; H 1.103 0.097 2.770; H -0.447 -0.014 3.062; H -2.579 0.237 -1.513; H -1.559 1.115 -2.275; H -0.561 -2.634 -0.967; H -0.338 -2.792 0.590; H 2.929 -0.853 -0.158; H 2.620 -0.417 1.307; O -4.151 0.851 -0.643; H -5.097 0.704 -0.499; H -4.035 1.817 -0.862; O -3.413 3.377 -1.190; H -2.733 3.493 -0.483; H -2.828 3.194 -1.963; O 3.860 -0.357 -1.601; H 3.879 0.599 -1.328; H 4.750 -0.591 -1.900; O 0.163 6.685 2.068; H 0.477 5.837 1.652; H 0.181 6.514 3.020; O 0.771 -3.053 2.112; H 0.542 -2.142 2.409; H 1.590 -2.899 1.611; O 3.558 3.083 -3.500; H 2.627 2.726 -3.430; H 4.055 2.417 -3.998; O 2.779 0.722 2.756; H 2.962 1.659 2.467; H 3.376 0.549 3.499; O 3.312 3.215 1.823; H 2.466 3.679 1.581; H 3.645 2.929 0.947; O -1.959 0.675 3.760; H -2.156 0.829 2.800; H -2.584 -0.009 4.043; O 2.398 5.088 -5.003; H 2.577 4.958 -5.946; H 2.953 4.416 -4.537; O 3.480 2.175 -0.784; H 3.591 2.655 -1.630; H 2.501 2.151 -0.624; O -0.013 -2.691 -2.701; H 0.707 -3.319 -2.861; H 0.421 -1.805 -2.677"}, {"species": "[Ca(C₂H₄O₇P₂)(H₂O)₅]²⁻", "spin": "singlet", "coordination_number": 7, "shape": "pentagonal bipyramidal", "opposite_each_other": ["H₂O and H₂O", "H₂O and H₂O"], "bonds_to_the_centre": [{"donor": "phosphoryl O of C₂H₄O₇P₂", "B3LYP-D4_lengths_Å": [2.361, 2.373], "ωB97M-V_bond_orders": [0.06, 0.06]}, {"donor": "H₂O", "B3LYP-D4_lengths_Å": [2.397, 2.402, 2.413, 2.517, 2.52], "ωB97M-V_bond_orders": [0.07, 0.07, 0.06, 0.05, 0.04]}], "ωB97M-V_charges_e": {"Ca": 1.76, "C₂H₄O₇P₂": -3.52, "H₂O, on average": -0.05}, "the_ligands'_movable_protons_are_on": {"alcohol O": 1}, "most_positive_proton": {"on": "O", "ωB97M-V_charge_e": 0.427, "B3LYP-D4_bond_length_Å": 0.969}, "ωB97M-V_levels_eV": {"highest filled": -8.691, "lowest empty": 0.62}, "ωB97M-V_dipole_D": 28.7, "ωB97M-V_SMD_solvation_energy_kJ_per_mol": -1023.3, "B3LYP-D4_zero_point_energy_kJ_per_mol": 538.4, "symmetry_number": 2, "searched": {"relaxations by the learned potential": 308, "constitutions ranked by DFT": 32, "forms that DFT began to relax": 9}, "other_forms": [{"form": "[Ca(C₂H₄O₇P₂)(H₂O)₄]²⁻", "spin": "singlet", "shape": "pentagonal bipyramidal", "donors": {"phosphoryl O of C₂H₄O₇P₂": 3, "H₂O": 4}, "the_ligands'_movable_protons_are_on": {"alcohol O": 1}, "free_energy_above_it_with_no_outer_waters_kJ_per_mol": {"ωB97M-V": -6.1, "PBE0-D3(BJ)": 0.2, "r²SCAN-D4": -0.2, "LC-ωPBE-D3(BJ)": -6.4}}], "B3LYP-D4_harmonic_wavenumbers_cm⁻¹": "15 32 42 63 73 77 94 110 116 122 130 134 148 152 184 200 205 208 224 233 240 247 255 260 274 277 286 289 292 318 326 330 334 344 348 364 400 402 414 446 464 479 499 518 544 548 572 583 632 712 721 790 894 928 930 950 967 1014 1020 1070 1071 1091 1103 1128 1337 1377 1433 1443 1559 1564 1570 1609 1613 2803 2860 3031 3108 3136 3411 3420 3603 3776 3819 3819 3820 3821 3859", "B3LYP-D4_atoms_Å": "Ca 0.000 0.000 0.000; O -0.680 -2.095 -0.852; P -2.075 -2.701 -0.571; O -2.511 -2.411 0.877; O -2.143 -4.180 -0.924; C -3.271 -1.818 -1.703; C -4.707 -2.134 -1.286; O -3.080 -2.343 -3.045; P -2.958 0.029 -1.826; O -2.263 0.481 -0.528; O -4.277 0.741 -2.063; O -1.993 0.133 -3.030; H -5.416 -1.727 -2.022; H -4.862 -3.223 -1.219; H -4.938 -1.695 -0.306; O -0.807 -0.882 2.078; O 0.417 0.701 -2.259; O -0.760 2.348 0.513; O 1.936 1.070 0.965; O 1.776 -1.783 -0.027; H -1.567 2.017 0.050; H 1.030 -2.293 -0.427; H 1.067 0.229 -2.801; H 1.985 1.977 1.301; H -1.252 -0.311 2.721; H -2.470 -1.717 -3.482; H -1.525 -1.497 1.701; H 2.789 0.662 1.178; H -0.490 0.486 -2.661; H -0.433 3.089 -0.018; H 2.490 -1.794 -0.683", "forms_compared_with_outer_waters": {"about": "Each is from its own search, and as DFT left it. Their free energies are by ωB97M-V and B3LYP-D4's vibrations, since the learned potential's were in doubt here.", "forms": [{"form": "[Ca(C₂H₄O₇P₂)(H₂O)₅]²⁻", "spin": "singlet", "shape": "capped octahedral", "donors": {"phosphoryl O of C₂H₄O₇P₂": 2, "H₂O": 5}, "the_ligands'_movable_protons_are_on": {"alcohol O": 1}, "free_energy_kJ_per_mol": 0}, {"form": "[Ca(C₂H₄O₇P₂)(H₂O)₅]²⁻", "spin": "singlet", "shape": "pentagonal bipyramidal", "donors": {"phosphoryl O of C₂H₄O₇P₂": 2, "H₂O": 5}, "the_ligands'_movable_protons_are_on": {"alcohol O": 1}, "free_energy_kJ_per_mol": 9}, {"form": "[Ca(C₂H₄O₇P₂)(H₂O)₄]²⁻", "spin": "singlet", "shape": "octahedral", "donors": {"phosphoryl O of C₂H₄O₇P₂": 2, "H₂O": 4}, "the_ligands'_movable_protons_are_on": {"alcohol O": 1}, "free_energy_kJ_per_mol": 12}]}, "its_clusters_with_outer_waters": [{"hydrogen_bonds_given_to_the_outer_waters": 5, "hydrogen_bonds_taken_from_them": 12, "ωB97M-V_charge_on_them_e": -0.68, "B3LYP-D4_bonds_to_the_centre_Å": {"phosphoryl O of C₂H₄O₇P₂": [2.333, 2.342], "H₂O": [2.474, 2.475, 2.494, 2.494, 2.494]}, "ωB97M-V_chemical_potential_less_that_with_no_outer_waters_kJ_per_mol": -61.5}], "the_first_cluster's_B3LYP-D4_atoms_Å": "Ca 0.000 0.000 0.000; O -1.014 -1.934 -0.845; P -2.485 -2.331 -0.634; O -2.903 -2.167 0.833; O -2.767 -3.747 -1.147; C -3.533 -1.192 -1.663; C -5.009 -1.550 -1.491; O -3.174 -1.425 -3.051; P -3.197 0.635 -1.322; O -2.200 0.759 -0.168; O -4.513 1.346 -1.031; O -2.553 1.103 -2.645; H -5.641 -0.889 -2.101; H -5.181 -2.589 -1.811; H -5.321 -1.458 -0.443; O -1.002 -0.881 2.107; O 0.054 0.677 -2.399; O 0.287 2.442 0.285; O 1.884 0.268 1.580; O 1.946 -1.246 -0.939; H -0.578 2.869 0.190; H 1.780 -1.581 -1.842; H 0.218 -0.156 -2.894; H 1.875 1.095 2.085; H -1.470 -0.138 2.536; H -2.784 -0.581 -3.365; H -1.742 -1.430 1.700; H 1.865 -0.447 2.255; H -0.903 0.904 -2.583; H 0.815 2.767 -0.484; H 2.825 -0.838 -0.963; O -6.444 0.655 0.692; H -5.734 0.894 0.035; H -6.625 1.480 1.165; O -4.789 -5.106 -0.015; H -4.045 -4.584 -0.422; H -5.062 -4.577 0.749; O -4.715 -0.805 2.331; H -4.126 -1.309 1.715; H -5.372 -0.352 1.754; O 0.352 -1.997 -3.138; H -0.227 -2.085 -2.332; H -0.188 -2.398 -3.851; O -4.011 2.354 -4.530; H -3.470 1.902 -3.829; H -3.371 2.878 -5.033; O -1.250 -5.238 -2.702; H -1.775 -4.671 -2.064; H -0.328 -5.146 -2.418; O -1.718 -3.260 -4.610; H -2.287 -2.689 -4.048; H -1.545 -4.044 -4.039; O -4.303 3.351 0.882; H -4.385 2.710 0.137; H -3.866 2.812 1.571; O 1.253 -1.927 3.126; H 1.298 -2.089 4.080; H 0.328 -1.631 2.928; O 1.610 2.888 -2.090; H 2.549 2.649 -2.053; H 1.141 2.059 -2.354; O -2.884 1.307 2.371; H -2.638 1.157 1.420; H -3.580 0.624 2.514; O 1.971 -3.460 0.871; H 1.981 -2.733 0.215; H 1.739 -3.013 1.711"}], "run_times": ["a search by a learned potential (OrbMol-v2, with a cheap continuum), with single points and forces by B3LYP-D4 in C-PCM water in PySCF, 2 runs (37 to 38 atoms): 1,309 to 1,451 s each on 16 vCPUs (AMD EPYC, Intel Xeon).", "relaxation of the likeliest forms by B3LYP-D4 in C-PCM water, in PySCF, 2 runs (34 to 38 atoms): 1,792 to 3,887 s each on 16 vCPUs (AMD EPYC).", "a search by a learned potential (OrbMol-v2, with a cheap continuum), with single points by B3LYP-D4 in C-PCM water in PySCF (3 atoms): 18 s on 8 vCPUs (AMD EPYC).", "relaxation of the likeliest forms by B3LYP-D4 in C-PCM water, in PySCF (3 atoms): 17 s on 4 vCPUs (AMD EPYC).", "vibrations by B3LYP-D4 in C-PCM water, in PySCF (3 atoms): 5 s on 4 vCPUs (AMD EPYC).", "def2-TZVPD single points in PySCF, in four functionals in SMD water, and in ωB97M-V also in C-PCM and a vacuum (3 atoms): 11 s on 4 vCPUs (AMD EPYC).", "def2-TZVPD single points in PySCF, in four functionals in SMD water, and in ωB97M-V also in C-PCM and a vacuum, 4 runs (28 to 32 atoms): 1,152 to 1,633 s each on 8 vCPUs (AMD EPYC).", "def2-TZVPD single points in PySCF, in four functionals in SMD water, and in ωB97M-V also in C-PCM and a vacuum, 2 runs (35 atoms): 1,016 to 1,096 s each on 16 vCPUs (AMD EPYC).", "vibrations by B3LYP-D4 in C-PCM water, in PySCF, 5 runs (28 to 35 atoms): 974 to 1,795 s each on 32 vCPUs (AMD EPYC, Intel Xeon).", "a search for forms with more bound waters by a learned potential (OrbMol-v2, with a cheap continuum), with single points by B3LYP-D4 in C-PCM water in PySCF, 2 runs (34 to 38 atoms): 115 to 138 s each on 16 vCPUs (AMD EPYC).", "a search of outer waters by a learned potential (OrbMol-v2, with a cheap continuum), 6 runs (64 to 74 atoms): 1,022 to 1,932 s each on 32 vCPUs (AMD EPYC, Intel Xeon).", "relaxation with outer waters by B3LYP-D4 in C-PCM water, in PySCF, 6 runs (64 to 74 atoms): 1,643 to 6,444 s each on 32 vCPUs (AMD EPYC, Intel Xeon).", "def2-TZVPD single points in PySCF, in three functionals in SMD water, 2 runs (64 to 65 atoms): 1,666 to 2,095 s each on 32 vCPUs (AMD EPYC, Intel Xeon).", "def2-TZVPD single points in PySCF, in three functionals in SMD water, 4 runs (67 to 74 atoms): 1,026 to 1,352 s each on 60 vCPUs (AMD EPYC, Intel Xeon).", "vibrations with outer waters by B3LYP-D4 in C-PCM water, in PySCF, 22 runs (64 to 71 atoms): 2,433 to 7,149 s each on 32 vCPUs (AMD EPYC, Intel Xeon)."]}